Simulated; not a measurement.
{"formula": "SrYGe3", "space_group": "Cmcm", "property": "relaxed structure and formation energy", "method": {"name": "r²SCAN", "program": "dft", "known_error": "On alloys and other crystals with few anions or none in our tests, it missed measured formation enthalpies by 0.05 eV per atom and volumes by 1.5% on average. Its competing phases and elements may have used any of our builds. Put on one zero, their energies agreed within 0.13 meV per atom in nine of ten, but about one magnetic run in fifty ended in another state."}, "notes": ["A learned potential took the relaxation's first steps, and DFT finished it. No distortion of lower symmetry was looked for, except any that an order of spins or orbitals brings, so the crystal may be unstable against one.", "The hull is built from a list of measured and predicted phases of these elements, in the same method. Most of those were relaxed by a learned potential and then loosely by DFT, which in a few left the potential's cell as it was.", "In our tests the cohesive energies of 22 transition metals missed by 0.4 eV per atom on average, and a compound carries its elements' errors in proportion.", "The states at the Fermi level are averaged over about 0.1 eV.", "A label such as Ge1 counts that element's sites, in the structure's order.", "Our list of phases has no other structure of this formula, so none was compared."], "values": {"formation_energy_eV_per_atom": -0.685, "energy_above_hull_meV_per_atom": 49, "cohesive_energy_eV_per_atom": 4.2, "band_gap_eV": 0.0, "states_at_fermi_level_per_eV_per_atom": 0.43, "unenhanced_sommerfeld_coefficient_mJ_per_K2_per_mol_of_atoms": 1.02, "density_g_per_cm3": 5.33, "volume_Å3_per_atom": 24.58, "magnetic_order": "none", "dimensions_of_bonding": 3, "is_polar": false, "nearest_neighbours_Å": {"Ge–Ge": 2.47, "Y–Ge": 2.93, "Sr–Ge": 3.29}, "neighbours": {"Sr": "10 Ge (4 at 3.29, 4 at 3.36 and 2 at 3.56 Å) [2 more Ge at 3.84 Å]", "Y": "7 Ge (1 at 2.93, 2 at 2.99 and 4 at 3.03 Å)", "Ge1": "3 Ge (2 at 2.60 and 1 at 2.81 Å), 2 Y at 2.99 Å and 4 Sr at 3.36 Å", "Ge2": "3 Ge (2 at 2.47 and 1 at 2.81 Å, the nearest two 109° apart) and 6 Sr (4 at 3.29 and 2 at 3.56 Å)", "Ge3": "2 Ge at 2.60 Å (102° apart) and 5 Y (1 at 2.93 and 4 at 3.03 Å)"}, "shortest_distances_of_other_pairs_Å": {"Y–Y": 3.97}, "lowest_mixture_of_other_formulas": [{"formula": "SrGe2", "space_group": "P-3m1", "share_of_atoms": 0.6, "formation_energy_eV_per_atom": -0.572, "structure_is_from": "the Materials Project"}, {"formula": "YGe", "space_group": "Cmcm", "share_of_atoms": 0.4, "formation_energy_eV_per_atom": -0.977, "structure_is_from": "the Materials Project"}], "energy_above_that_mixture_meV_per_atom": 49}, "structure": {"cell": {"a": 4.479, "b": 27.226, "c": 4.031}, "sites": [["Sr", "4c", 0, 0.0753, 0.25], ["Y", "4c", 0, 0.7975, 0.25], ["Ge", "4c", 0, 0.3705, 0.25], ["Ge", "4c", 0, 0.4737, 0.25], ["Ge", "4c", 0, 0.6899, 0.25]], "relaxed_in": "r²SCAN", "before_relaxation": {"source": "a calculated one from the Alexandria database", "space_group": "Cmcm", "cell": {"a": 4.465, "b": 27.322, "c": 4.074}, "sites": [["Sr", "4c", 0, 0.0764, 0.25], ["Y", "4c", 0, 0.7968, 0.25], ["Ge", "4c", 0, 0.3719, 0.25], ["Ge", "4c", 0, 0.4732, 0.25], ["Ge", "4c", 0, 0.6893, 0.25]]}}, "notes_on_the_results": {"notes": ["The formation energy is relative to fcc Sr (ferromagnetic in r²SCAN, unlike the real metal; the moments lower that metal by about 8 meV per Sr atom), hcp Y (ferromagnetic in r²SCAN, unlike the real metal; the moments lower that metal by about 40 meV per Y atom) and diamond Ge.", "No lower state came from starting with parallel or opposed spins."]}, "run_times": {"relaxation_and_ground_state": ["The learned potential PET-MAD, first guess at the structure, which DFT may not use (10 atoms): 12 s on 4 vCPUs (AMD EPYC).", "r²SCAN single point, 9 runs (10 atoms): from 11 s (140 k-points, light settings) to 28 s (140 k-points, spin-polarised, light settings) on 4 vCPUs (AMD EPYC), summing to 2.7 min.", "r²SCAN single point, 4 runs (20 atoms, spin-polarised, light settings): from 14 s (70 k-points) to 29 s (98 k-points) on 16 vCPUs (AMD EPYC), summing to 77 s.", "r²SCAN relaxation (10 atoms, 144 k-points, 6 steps): 11 s on 16 vCPUs (AMD EPYC).", "r²SCAN single point with band energies (10 atoms, 168 k-points, bands at 182 k-points): 18 s on 16 vCPUs (AMD EPYC).", "Together these used 40 vCPU-minutes."]}}